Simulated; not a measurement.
{"formula": "W3MoSe8", "space_group": "P-6m2", "property": "shifts of the vibrations at Γ with pressure", "method": {"name": "harmonic modes at Γ, from force constants by displacements in r²SCAN+rVV10, in cells with 2% less and more volume, with the shape and atoms relaxed", "program": "The DFT code, with our own scripts for the modes and their slopes", "known_error": "In our tests on 14 insulators without moments, half of 62 measured slopes, all under 10 cm⁻¹ per GPa, were met within 0.4, and nine in ten within 1.1."}, "notes": ["A Grüneisen parameter is −d ln ν/d ln V, and a slope is that times the frequency over the bulk modulus, both at zero pressure and 0 K.", "Under 50 cm⁻¹ neither a Grüneisen parameter nor a slope counts as a value, since a small error in the forces can change them much.", "In our tests, two codes' Grüneisen parameters differed by up to 0.15 for lines above 170 cm⁻¹, and mostly by up to 0.4 for those from 90 to 150, and none under 90 was compared. For a line near 90 cm⁻¹ that pressure softens fast, they were −5.9 and −4.4.", "Polar modes are taken at their transverse frequencies.", "The values leave out spin–orbit coupling."], "caution": "Some of these results are doubtful; see the notes after them.", "values": {"highest_mode_slope_cm-1_per_GPa": 2.0, "highest_mode_gruneisen_parameter": 0.22, "least_gruneisen_parameter_of_modes_from_50_cm-1": 0.2, "modes": [{"frequency_cm-1": 15, "symmetry": "E″", "allowed_in": "Raman", "gruneisen_parameter": null, "slope_cm-1_per_GPa": null, "kinetic_energy_and_motion": "W 54%, Se 46%"}, {"frequency_cm-1": 16, "symmetry": "E′", "allowed_in": "Raman and infrared", "gruneisen_parameter": null, "slope_cm-1_per_GPa": null, "kinetic_energy_and_motion": "Se 53%, W 32%, Mo 15%"}, {"frequency_cm-1": 23, "symmetry": "E′", "allowed_in": "Raman and infrared", "gruneisen_parameter": null, "slope_cm-1_per_GPa": null, "kinetic_energy_and_motion": "Se 52%, W 33%"}, {"frequency_cm-1": 26, "symmetry": "A1′", "allowed_in": "Raman", "gruneisen_parameter": null, "slope_cm-1_per_GPa": null, "kinetic_energy_and_motion": "W 54%, Se 46%"}, {"frequency_cm-1": 28, "symmetry": "A2″", "allowed_in": "infrared", "gruneisen_parameter": null, "slope_cm-1_per_GPa": null, "kinetic_energy_and_motion": "Se 52%, W 33%, Mo 15%"}, {"frequency_cm-1": 39, "symmetry": "A2″", "allowed_in": "infrared", "gruneisen_parameter": null, "slope_cm-1_per_GPa": null, "kinetic_energy_and_motion": "Se 52%, W 33%, Mo 16%"}, {"frequency_cm-1": 169, "symmetry": "E″", "allowed_in": "Raman", "gruneisen_parameter": 0.3, "slope_cm-1_per_GPa": 1.2, "kinetic_energy_and_motion": "Se 100%"}, {"frequency_cm-1": 175, "symmetry": "E″", "allowed_in": "Raman", "gruneisen_parameter": 0.22, "slope_cm-1_per_GPa": 1.0, "kinetic_energy_and_motion": "Se 100%"}, {"frequency_cm-1": 175, "symmetry": "E′", "allowed_in": "Raman and infrared", "gruneisen_parameter": 0.26, "slope_cm-1_per_GPa": 1.1, "kinetic_energy_and_motion": "Se 100%"}, {"frequency_cm-1": 176, "symmetry": "E″", "allowed_in": "Raman", "gruneisen_parameter": 0.3, "slope_cm-1_per_GPa": 1.4, "kinetic_energy_and_motion": "Se 100%"}, {"frequency_cm-1": 245, "symmetry": "A1′", "allowed_in": "Raman", "gruneisen_parameter": 0.28, "slope_cm-1_per_GPa": 1.8, "kinetic_energy_and_motion": "Se 100%; stretches Mo–Se"}, {"frequency_cm-1": 248, "symmetry": "E′", "allowed_in": "Raman and infrared", "gruneisen_parameter": 0.2, "slope_cm-1_per_GPa": 1.3, "kinetic_energy_and_motion": "Se 54%, W 46%; stretches W–Se"}, {"frequency_cm-1": 248, "symmetry": "E″", "allowed_in": "Raman", "gruneisen_parameter": 0.21, "slope_cm-1_per_GPa": 1.3, "kinetic_energy_and_motion": "Se 54%, W 46%; stretches W–Se"}, {"frequency_cm-1": 248, "symmetry": "E′", "allowed_in": "Raman and infrared", "gruneisen_parameter": 0.21, "slope_cm-1_per_GPa": 1.3, "kinetic_energy_and_motion": "Se 54%, W 46%; stretches W–Se"}, {"frequency_cm-1": 251, "symmetry": "A1′", "allowed_in": "Raman", "gruneisen_parameter": 0.22, "slope_cm-1_per_GPa": 1.4, "kinetic_energy_and_motion": "Se 100%; stretches W–Se"}, {"frequency_cm-1": 253, "symmetry": "A2″", "allowed_in": "infrared", "gruneisen_parameter": 0.29, "slope_cm-1_per_GPa": 1.9, "kinetic_energy_and_motion": "Se 100%; stretches W–Se"}, {"frequency_cm-1": 254, "symmetry": "A1′", "allowed_in": "Raman", "gruneisen_parameter": 0.4, "slope_cm-1_per_GPa": 2.6, "kinetic_energy_and_motion": "Se 100%; stretches W–Se"}, {"frequency_cm-1": 287, "symmetry": "E′", "allowed_in": "Raman and infrared", "gruneisen_parameter": 0.23, "slope_cm-1_per_GPa": 1.7, "kinetic_energy_and_motion": "Mo 62%, Se 38%; stretches Mo–Se"}, {"frequency_cm-1": 308, "symmetry": "A2″", "allowed_in": "infrared", "gruneisen_parameter": 0.2, "slope_cm-1_per_GPa": 1.6, "kinetic_energy_and_motion": "Se 54%, W 46%; stretches W–Se"}, {"frequency_cm-1": 309, "symmetry": "A1′", "allowed_in": "Raman", "gruneisen_parameter": 0.24, "slope_cm-1_per_GPa": 1.9, "kinetic_energy_and_motion": "Se 54%, W 46%; stretches W–Se"}, {"frequency_cm-1": 310, "symmetry": "A2″", "allowed_in": "infrared", "gruneisen_parameter": 0.27, "slope_cm-1_per_GPa": 2.1, "kinetic_energy_and_motion": "Se 55%, W 45%; stretches W–Se"}, {"frequency_cm-1": 355, "symmetry": "A2″", "allowed_in": "infrared", "gruneisen_parameter": 0.22, "slope_cm-1_per_GPa": 2.0, "kinetic_energy_and_motion": "Mo 62%, Se 38%; stretches Mo–Se"}], "bulk_modulus_GPa": 39, "percent_change_of_axes_for_1_percent_of_volume": {"a": 0.12, "c": 0.76}}, "structure": {"cell": {"a": 3.301, "c": 26.27}, "sites": [["W", "1a", 0, 0, 0], ["W", "2h", "1/3", "2/3", 0.2502], ["Mo", "1b", 0, 0, 0.5], ["Se", "2g", 0, 0, 0.1868], ["Se", "2g", 0, 0, 0.3136], ["Se", "2h", "1/3", "2/3", 0.0634], ["Se", "2h", "1/3", "2/3", 0.4369]], "relaxed_in": "r²SCAN+rVV10", "starting_structure": "a calculated one from the Alexandria database"}, "ground_state": {"method": "r²SCAN+rVV10", "program": "dft", "energy_above_hull_meV_per_atom": 1, "magnetic_order": "none"}, "notes_on_the_results": {"notes": ["The lowest frequency is too near zero to tell whether the crystal would distort, since for such a vibration a real one under 20 cm⁻¹ can't be told from an imaginary one.", "In its harmonic spectrum, by frozen waves, a mode at Γ or on the zone's boundary is too soft, beside the calculation's noise, to be sure of its frequency or that it's real.", "The remaining notes are on the crystal's structure and ground state.", "The crystal's relaxation began in space group P3m1 with 12 atoms in the primitive cell, and ended within 0.03 Å of the higher symmetry of space group P-6m2.", "At its size, the gap in r²SCAN+rVV10 is typically 20 to 40% too narrow, by our tests, and can be under half the real one."]}, "run_times": {"this_property": ["r²SCAN+rVV10 relaxation in a fixed cell, 5 runs (12 atoms, 242 k-points): from 12 s (1 step) to 28 s (4 steps) on 16 vCPUs (AMD EPYC), summing to 1.7 min.", "r²SCAN+rVV10 finite-difference Γ-point phonons with their ground state, 4 runs (12 atoms): from 2.3 min (200 k-points) to 4.4 min (450 k-points) on 16 vCPUs (AMD EPYC), summing to 15 min.", "Together these used 4.5 vCPU-hours."]}}